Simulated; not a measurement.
{"formula": "Ba2YbAg5S6", "space_group": "C2/m", "property": "orbital make-up of the electronic states", "method": {"name": "r²SCAN, with Löwdin's projections of the states", "program": "our DFT code", "known_error": "In our tests on 61 crystals, our DFT code and VASP agreed within 0.05 eV on a centre and 1 point on a share nine times in ten, but another choice of orbitals often changes a share by 10 to 60% of itself, and typically moves a centre by 0.1 eV, or by 0.3 for an early metal's d and 0.7 for a metal's p."}, "notes": ["Our DFT code projects the states on free atoms' orbitals, made orthogonal by Löwdin's method, and our own script averages over energy, so counts and shares are approximate.", "A shell's centre is the mean energy of the middle 80% of its filled states, over all its element's atoms, and its marks are the means around their 10% and 90% points. Its count includes its share of the bonds, so a formally empty shell has one too.", "Energies are from the Fermi level, and states are counted down to −12 eV, or −17 for Ba 5p, Yb 5d and S 3p. A shell may have gaps between its marks, so its centre is a mean and needn't be a level. Weight in a distant band can pull a mark far out, and the centre too.", "Densities of states are of both spins, and are converged to about 5%, except beside narrow peaks and in dips. Those at the Fermi level are averaged over about 0.1 eV, so beside a steep edge they take in its tail.", "The rest of the states lies in shells that aren't named, such as most elements' outer s, or in no orbital, as between the atoms. Most metals' empty p shells aren't projected on, so their neighbours' counts and shares take in part of that weight.", "The empty d shell of Ba is projected on for the shares, and not for the counts.", "The d shells of Ba and Yb are wide enough to take in part of the neighbours' states, so their weight in the filled states and at the Fermi level can be too high.", "These states are calculated without spin–orbit coupling, which would split Ba 5p and Yb 4f.", "The remaining notes are on the crystal's structure and ground state.", "r²SCAN binds trivalent Yb too weakly, by about 0.6 eV for each Yb atom beyond its usual error, and divalent YbCl₂ by 0.4, in our tests against measurement. It also puts Yb's filled 4f levels too high, which narrows the gap of a compound of divalent Yb or closes it.", "r²SCAN can give a metal moments that are too large, or that the real one lacks, and can choose the wrong order."], "caution": "The crystal's structure or ground state is in some doubt; see the notes after the results.", "structure": {"cell": {"a": 13.972, "b": 4.166, "c": 11.172, "beta": 94.76}, "sites": [["Ag", "2a", 0, 0, 0], ["Ag", "4i", 0.0187, 0, 0.2529], ["Ag", "4i", 0.355, 0, 0.0422], ["Ba", "4i", 0.2538, 0, 0.6999], ["Yb", "2d", 0, 0.5, 0.5], ["S", "4i", 0.1247, 0, 0.4524], ["S", "4i", 0.1585, 0, 0.1003], ["S", "4i", 0.4133, 0, 0.2657]], "relaxed_in": "r²SCAN", "starting_structure": "a guess, made by putting other elements into another crystal's structure, and relaxing or resizing it with learned potentials"}, "values": {"filled_shells": {"Ag 4d": {"electrons_per_atom": 9.8, "centre_eV": -3.53, "lower_mark_eV": -4.8, "upper_mark_eV": -1.7}, "Ba 5p": {"electrons_per_atom": 6.0, "centre_eV": -12.51, "lower_mark_eV": -13.4, "upper_mark_eV": -11.6}, "Yb 5d": {"electrons_per_atom": 1.9, "centre_eV": null, "lower_mark_eV": null, "upper_mark_eV": -1.3}, "Yb 4f": {"electrons_per_atom": 13.3, "centre_eV": -1.36, "lower_mark_eV": -2.0, "upper_mark_eV": -0.7}, "S 3p": {"electrons_per_atom": 5.1, "centre_eV": -2.46, "lower_mark_eV": -4.7, "upper_mark_eV": -0.6}}, "states_at_the_fermi_level_per_eV_per_atom": 0.42, "mean_states_per_eV_per_atom_in_ranges_from_the_fermi_level": {"−1.5 to 0 eV": 1.06, "−0.3 to 0 eV": 0.48, "0 to 0.3 eV": 0.25, "0 to 1.5 eV": 0.05}, "shares_at_the_fermi_level_percent": {"Yb 4f": 50, "S 3p": 33, "Ag 4d": 13, "Ba 5d": 1, "the rest": 2}, "states_at_the_fermi_level_per_eV_per_atom_of_its_element": {"Ag 4d": 0.16, "Ba 5d": 0.042, "Yb 5d": 0.023, "Yb 4f": 2.9, "S 3p": 0.33}}, "ground_state": {"method": "r²SCAN", "program": "our DFT code", "energy_above_hull_meV_per_atom": 0, "magnetic_order": "ferromagnetic", "kind_of_order_is_decided_in_this_method": false}, "notes_on_the_results": {"notes": ["Part of Yb 5d lies far down, among the s bands, which pull its lower mark down to −12.6 eV, and can pull its centre too, which comes out at −4.86 eV, so neither is given as a value.", "Within 1.5 eV of the Fermi level the density of states, per eV and atom and averaged over about 0.1 eV, is highest (2.39) at the lower end of that range. Within 1.5 eV of the Fermi level it is lowest (0.000) at +1.10 eV.", "The remaining notes are on the crystal's structure and ground state.", "The magnetic order is undecided, since the lowest states are too close to rank with confidence.", "The ground state's Fermi level lies about 0.2 eV below a gap of about 1.8 eV, with 1 hole between them for every 14 atoms.", "With an open 4f shell on Yb, the crystal may really have a gap: in our tests r²SCAN left none in NaYbS₂, to which HSE06 gave 2.2 eV."]}, "run_times": {"this_property": ["Our DFT code, r²SCAN single point with density of states, 2 runs (14 atoms, 324 k-points, 1,734-point k-mesh for the density of states, spin-polarised): 5.8 to 9.9 min each on 16 vCPUs (Intel Xeon).", "Of these, the runs added for the analysis of the shells (methods run: r²SCAN) used 2.6 vCPU-hours.", "Of these, the runs added for the analysis of the Fermi level (methods run: r²SCAN) used 94 vCPU-minutes.", "A calculation may also rest on runs that weren't added for it."]}}